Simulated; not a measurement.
{"subject": "Diffusion of one Si adatom on Ti(0001)", "series": ["Adatoms on Ti(0001), in which the adatom changes", "Si adatoms on metals' close-packed faces, in which the substrate's metal changes"], "substrate": "The cell has Ti₆₄ and one adatom, in 11.60 × 11.60 Å at 60°, and is 22.2 Å high. It was cut from the hcp crystal (a = 2.901 Å in PBEsol, and r²SCAN+rVV10's c/a of 1.580), with close-packed rows along x, and its lowest 32 atoms are held. In PBEsol the slab's moments of over 0.3 μB are all parallel. The clean slab was relaxed in each semilocal method, also from one random shake, which found nothing lower by over 0.02 eV. No other reconstruction was tried, whatever the real face does.", "method": {"PBEsol": "Plane-wave PAW in the DFT code, with a cutoff of 420 eV (the middle of a smooth one), 3 × 3 k-points centred on Γ, Gaussian smearing of 0.15 eV extrapolated to zero, and a dipole correction. Spin is collinear, with a free moment. Each site and saddle is converged to 0.03 eV/Å on DFT's own forces, and each saddle's DFT curvature along its path is negative or nearly zero, unless a doubt says otherwise. Forces had an SCF tolerance of 1e-6 eV an atom, which is looser than the default. Each energy had the default, and the program's search for lower electronic states. In a magnetic slab that search keeps the order of the slab's moments.", "r²SCAN+rVV10": "Converged in the same way at its own lattice constant (+0.9%), with a cutoff of 450 eV. Its points began at PBEsol's, and it had no search of its own for other sites or paths.", "RPBE": "Converged in the same way at its own lattice constant (+2.3%), with a cutoff of 420 eV. PBEsol's points didn't give its barriers, so it had a search of its own, from those paths.", "search": "The learned potential PET-MAD-S v1.6.0 and then PET-OMAD-S v1.0.0, corrected to this case's 59 PBEsol points, proposed the structures. From 6 unlike places it found 2 sites and traced 3 paths between sites, and 6 exchanges with one surface atom, of which DFT followed the lowest if it came within about 0.6 eV of the hops. Every energy here is DFT's, but which sites a saddle joins, and the stability of each point in other directions, rest on that corrected potential.", "left_out": "The energies have no zero-point or thermal part, and no spin–orbit coupling. The cell is neutral, and the surface has no defects but those named."}, "known_errors": ["Against 87 measured barriers on flat faces, mostly of metals, r²SCAN+rVV10's median error is 26% (0.08 eV), more often too high than too low, which misses our mark of 20%. Between cases that share an adatom or a substrate and differ by over 0.1 eV, it has the right order in 169 of 186 pairs, with a mean error of 47% of the mean difference. The measurements have errors too, and those of different laboratories sometimes differ severalfold. On the 67 that all three have, the median errors are 25% in r²SCAN+rVV10, 26% in PBEsol and 19% in RPBE.", "Against 26 measured adsorption energies of metal atoms, nearly all on metals, r²SCAN+rVV10's median error is 26% (0.53 eV; always guessing the measured median gives 15%), and it binds too strongly in 21. That misses our mark of 10%.", "A harder search from other starts, begun on another potential, was made for 24 random cases of this sort. It changed none of 31 barriers by over 0.03 eV, and 2 more had a value in only one of the searches. Rearranged structures are only met by chance, and it met one over 0.1 eV below the usual search's lowest in 1 of those cases. In one its lowest site was 1.6 eV (20%) higher.", "In 15 random cases on flat metals, two more layers with a finer k-mesh and more vacuum changed barriers by a mean of 0.01 eV (2% of their mean size) and at most 0.03 eV, and adsorption energies by a mean of 0.04 eV (1% or less of their mean size) and at most 0.14 eV. In 1 case the larger cell gave no barrier. In one more the two cells' lowest sites were unlike structures, 2.8 eV apart.", "In 11 random cases on flat metals, a wider cell changed barriers by a mean of 0.01 eV (3% of their mean size) and at most 0.07 eV, and adsorption energies by a mean of 0.04 eV (1% of their mean size) and at most 0.11 eV. In one more the two cells' lowest sites were unlike structures, 1.1 eV apart."], "meanings": "An adsorption energy is from the clean slab and the free atom, and is negative where the atom binds. A barrier for hopping is the highest saddle on the lowest route that was found from the adatom's lowest site to a copy of it, less that site's energy. A structure counts as rearranged, and not as a site, if an atom of the slab has left its place, or if the adatom lies over 2 Å below where it would touch the slab from above (by covalent radii). In an exchange the adatom takes a surface atom's place, and that atom becomes the adatom. Its barrier also counts from the lowest site.", "doubts": ["Some of these results are doubtful; see the notes after them."], "energies_eV": {"barrier for hopping, in the easiest direction": {"PBEsol": 0.086, "r²SCAN+rVV10": 0.04, "RPBE": 0.107}, "barrier for exchange with a surface atom": {"PBEsol": 0.486, "r²SCAN+rVV10": 1.081, "RPBE": 0.928}, "adsorption energy": {"PBEsol": -5.483, "r²SCAN+rVV10": -5.058, "RPBE": -4.699}}, "agreement_between_methods": ["The barrier for hopping spans 0.067 eV among these 3 methods, or 86% of their mean size.", "The adsorption energy spans 0.784 eV among these 3 methods, or 15% of their mean size.", "Of the easiest hop and exchange, the easiest hop is lower in PBEsol, r²SCAN+rVV10 and RPBE.", "They agree on the sign of each energy that more than one of them gives."], "rates_per_second": {"about": "At 25, 100, 250 and 400 °C, for crossing one copy of that saddle from the site that its barrier counts from, by transition-state theory with no tunnelling or recrossing. Every method takes PBEsol's prefactors, which treat the adatom alone, on a held slab, as a quantum harmonic oscillator. The prefactors haven't been checked against measurements, and an error of 0.1 eV in a barrier changes a rate 49-fold at 25 °C and 5.6-fold at 400 °C.", "hopping, in the easiest direction": {"prefactor": "6.4e12, 6.3e12, 6.2e12, 6.2e12 (from vibrations of 4.9, 7.1 and 8.5 THz at the site, and 5.5 and 8.7 THz across the saddle)", "note": "The barrier is under 3 kT from 25 °C in r²SCAN+rVV10, and from 100 °C in PBEsol, and from 250 °C in RPBE. The motion is then no longer by separate hops, and the rate is only a scale.", "PBEsol": "2.2e11, 4.3e11, 9.2e11, 1.4e12", "r²SCAN+rVV10": "1.3e12, 1.8e12, 2.6e12, 3.1e12", "RPBE": "9.9e10, 2.3e11, 5.8e11, 9.8e11", "fastest_over_slowest": "14, 8, 4.4, 3.2"}, "exchange with a surface atom": {"prefactor": "6.4e12, 6.3e12, 6.2e12, 6.2e12 (assumed to be that for hopping in the easiest direction, so these rates may be tenfold off or more)", "PBEsol": "3.9e4, 1.7e6, 1.3e8, 1.4e9", "r²SCAN+rVV10": "3.4e-6, 1.6e-2, 2.4e2, 5.0e4", "RPBE": "1.3e-3, 1.8e0, 7.1e3, 7.0e5", "fastest_over_slowest": "1.1e10, 1.1e8, 5.4e5, 2.8e4"}}, "routes_in_PBEsol": {"barrier for hopping, in the easiest direction": "Routes of this height span the whole plane. On the corrected potential one of them has 3 moves, of 0.9, 0.8 and 1.6 Å, and advances by (2.9, 0.0) Å.", "barrier for exchange with a surface atom": "On the corrected potential the Ti atom that is pushed out ends 3.3 Å from where the adatom was."}, "sites_and_saddles_in_PBEsol": {"lowest site": {"place": "a bridge", "nearest_neighbours_A": "2 Ti at 2.45, 1 Ti at 2.68, 1 Ti at 2.69", "height_over_the_clean_slab's_outermost_atom_A": 1.54, "most_displaced_atom_of_the_slab": "Ti, by 0.34 Å", "adatom's_Hirshfeld_moment_muB_along_the_top_layer's": -0.01, "change_in_the_work_function_eV": 0.05, "atoms_around_the_adatom_A": "Si 0.00 0.00 0.00; Ti 0.88 -1.46 -1.75; Ti -0.83 1.50 -1.75; Ti 1.96 1.14 -1.44; Ti -1.99 -1.15 -1.39; Ti -0.65 -0.37 -3.71; Ti 3.67 -1.19 -1.45; Ti 0.80 3.78 -1.45; Ti -0.64 -3.83 -1.46; Ti -3.64 1.36 -1.46"}, "saddle of the hop": {"energy_over_the_lowest_site_eV": 0.086, "place": "0.4 Å from a bridge", "nearest_neighbours_A": "1 Ti at 2.45, 1 Ti at 2.47, 1 Ti at 2.63", "height_over_the_clean_slab's_outermost_atom_A": 1.77, "most_displaced_atom_of_the_slab": "Ti, by 0.29 Å", "adatom's_Hirshfeld_moment_muB_along_the_top_layer's": 0.0, "change_in_the_work_function_eV": 0.06, "adatom's_rough_share_of_the_motion_along_the_path": 0.56, "atoms_around_the_adatom_A": "Si 0.00 0.00 0.00; Ti 1.41 -0.34 -1.98; Ti -1.52 -0.33 -1.92; Ti -0.06 2.05 -1.65; Ti -0.05 -2.69 -1.54; Ti 2.88 2.16 -1.70; Ti -0.08 0.57 -4.05; Ti -3.01 2.18 -1.72"}, "saddle of the exchange": {"energy_over_the_lowest_site_eV": 0.486, "nearest_neighbours_A": "1 Ti at 2.41, 2 Ti at 2.50, 2 Ti at 2.70, 1 Ti at 2.77", "height_over_the_clean_slab's_outermost_atom_A": 0.72, "most_displaced_atom_of_the_slab": "Ti, by 1.57 Å, with its neighbours 1 Ti at 2.28, 1 Ti at 2.29 Å", "adatom's_Hirshfeld_moment_muB_along_the_top_layer's": 0.02, "change_in_the_work_function_eV": -0.07, "adatom's_rough_share_of_the_motion_along_the_path": 0.46, "atoms_around_the_adatom_A": "Si 0.00 0.00 0.00; Ti -2.08 -1.21 -0.15; Ti 0.79 2.23 -0.81; Ti 2.32 -0.44 -0.80; Ti -1.99 1.70 -0.65; Ti 0.48 -2.58 -0.65; Ti 0.54 0.31 -2.70; Ti -2.25 0.35 -2.91; Ti -0.81 -2.13 -2.91; Ti -0.84 2.88 -2.89; Ti 2.08 -2.17 -2.89"}, "end of the exchange": {"nearest_neighbours_A": "1 Ti at 2.66, 1 Ti at 2.70, 1 Ti at 2.72, 2 Ti at 2.76, 1 Ti at 2.77, 1 Ti at 2.79, 1 Ti at 2.81, 1 Ti at 2.83, 1 Ti at 2.88", "height_over_the_clean_slab's_outermost_atom_A": 0.08, "most_displaced_atom_of_the_slab": "Ti, by 2.78 Å, with its neighbours 1 Ti at 2.29 Å", "place": "in the place of the atom that it pushed out", "adatom's_Hirshfeld_moment_muB_along_the_top_layer's": 0.02, "change_in_the_work_function_eV": -0.51, "atoms_around_the_adatom_A": "Si 0.00 0.00 0.00; Ti -1.26 -1.62 1.69; Ti 1.39 -2.32 -0.03; Ti -2.71 -0.01 -0.11; Ti 1.42 0.90 -2.19; Ti -1.36 0.82 -2.26; Ti -1.32 2.43 -0.13; Ti -1.36 -2.39 -0.45; Ti 0.19 -1.52 -2.35; Ti 2.83 0.02 -0.11; Ti 1.43 2.50 -0.05; Ti 0.06 3.44 -2.22; Ti 3.01 -1.69 -2.22; Ti -2.98 -1.57 -2.36"}, "other site 1": {"energy_over_the_lowest_site_eV": 0.072, "place": "an hcp hollow (above an atom of the second layer)", "nearest_neighbours_A": "1 Ti at 2.49, 2 Ti at 2.50", "height_over_the_clean_slab's_outermost_atom_A": 1.82, "most_displaced_atom_of_the_slab": "Ti, by 0.13 Å", "adatom's_Hirshfeld_moment_muB_along_the_top_layer's": -0.01, "change_in_the_work_function_eV": 0.1, "atoms_around_the_adatom_A": "Si 0.00 0.00 0.00; Ti 1.40 -0.81 -1.90; Ti -0.02 1.65 -1.88; Ti -1.44 -0.81 -1.88; Ti 2.88 1.68 -1.70; Ti -0.02 -3.34 -1.70; Ti -2.92 1.69 -1.71; Ti -0.02 0.01 -4.09"}}, "in_the_other_searches": {"RPBE": {"lowest site": {"place": "an hcp hollow (above an atom of the second layer)", "nearest_neighbours_A": "3 Ti at 2.55", "size_of_the_adatom's_moment_muB": 0.03}, "saddle of the easiest hop": {"place": "0.5 Å from an fcc hollow (above no atom of the second layer)", "nearest_neighbours_A": "1 Ti at 2.45, 2 Ti at 2.60", "size_of_the_adatom's_moment_muB": 0.03}}}, "clean_surface": {"work_function_eV": {"PBEsol": 4.47, "r²SCAN+rVV10": 4.04, "RPBE": 4.0}, "top_layer's_d_band_centre_from_the_Fermi_level_eV": {"PBEsol": {"Ti": 1.05}}, "largest_Hirshfeld_moment_of_an_atom_muB": {"PBEsol": 0.77, "r²SCAN+rVV10": 1.68, "RPBE": 1.19}}, "free_atom": {"moment_muB": {"PBEsol": 2.0, "r²SCAN+rVV10": 2.0, "RPBE": 2.0}}, "notes_on_the_results": {"doubts": ["For the lowest site, saddle of the hop, saddle of the exchange, end of the exchange, other site 1 and clean slab, the program warned in PBEsol that it couldn't confirm the electronic state as the lowest."]}, "run_times": ["r²SCAN+rVV10 relaxation of a bulk metal in the DFT code (2 atoms): 12 s on 8 vCPUs (AMD EPYC).", "r²SCAN+rVV10 relaxation of a clean slab (64 atoms): 1,138 s on 16 vCPUs (AMD EPYC).", "PBEsol relaxation of a bulk metal in the DFT code (2 atoms): 9 s on 8 vCPUs (AMD EPYC).", "PBEsol relaxation of a clean slab, 2 runs (64 atoms): 132 to 874 s each on 16 vCPUs (AMD EPYC).", "search for sites and paths on the learned potential PET-MAD-S v1.6.0 (65 atoms): 128 s on 8 vCPUs (Intel Xeon).", "PBEsol single points that steer the search in the DFT code, 6 runs (65 atoms): 81 to 442 s each on 16 vCPUs (AMD EPYC, Intel Xeon).", "search for sites and paths on the learned potential PET-OMAD-S v1.0.0, corrected to the DFT points so far, 16 runs (65 atoms): 213 to 595 s each on 8 vCPUs (AMD EPYC, Intel Xeon).", "PBEsol points that settle a minimum, and its search for lower states, in the DFT code, 3 runs (65 atoms): 1,273 to 1,781 s each on 16 vCPUs (Intel Xeon, Intel Xeon 6975P-C).", "PBEsol points that settle a saddle, and its search for lower states, in the DFT code, 7 runs (65 atoms): 1,445 to 3,267 s each on 16 vCPUs (AMD EPYC, Intel Xeon).", "PBEsol single point of a clean slab, with the search for lower states, in the DFT code (64 atoms): 888 s on 16 vCPUs (AMD EPYC).", "PBEsol states of a free atom in the DFT code (1 atoms): 39 s on 8 vCPUs (AMD EPYC).", "PBEsol single points for the adatom's vibrations in the DFT code, 2 runs (65 atoms): 432 to 527 s each on 16 vCPUs (Intel Xeon, Intel Xeon 6975P-C).", "r²SCAN+rVV10 single point of a clean slab, with the search for lower states, in the DFT code (64 atoms): 332 s on 16 vCPUs (AMD EPYC).", "r²SCAN+rVV10 states of a free atom in the DFT code (1 atoms): 172 s on 8 vCPUs (AMD EPYC).", "r²SCAN+rVV10 points that settle a minimum, and its search for lower states, in the DFT code, 2 runs (65 atoms): 994 to 1,167 s each on 16 vCPUs (AMD EPYC 9755, Intel Xeon).", "r²SCAN+rVV10 points that settle a saddle, and its search for lower states, in the DFT code, 3 runs (65 atoms): 1,437 to 1,839 s each on 16 vCPUs (AMD EPYC, Intel Xeon).", "RPBE relaxation of a bulk metal in the DFT code (2 atoms): 9 s on 8 vCPUs (AMD EPYC).", "RPBE relaxation of a clean slab, 2 runs (64 atoms): 93 to 278 s each on 16 vCPUs (AMD EPYC).", "RPBE single point of a clean slab, with the search for lower states, in the DFT code (64 atoms): 273 s on 16 vCPUs (AMD EPYC).", "RPBE states of a free atom in the DFT code (1 atoms): 31 s on 8 vCPUs (AMD EPYC).", "RPBE points that settle a minimum, and its search for lower states, in the DFT code, 4 runs (65 atoms): 871 to 915 s each on 16 vCPUs (AMD EPYC, AMD EPYC 9755, Intel Xeon, Intel Xeon Platinum 8375C).", "RPBE points that settle a saddle, and its search for lower states, in the DFT code, 5 runs (65 atoms): 535 to 990 s each on 16 vCPUs (AMD EPYC, AMD EPYC 9755, Intel Xeon, Intel Xeon 6975P-C).", "RPBE single points that steer the search in the DFT code, 5 runs (65 atoms): 94 to 339 s each on 16 vCPUs (AMD EPYC, Intel Xeon, Intel Xeon 6975P-C).", "RPBE single points that steer the search in the DFT code (65 atoms): 20 s on one H100.", "RPBE points that settle a minimum, and its search for lower states, in the DFT code (65 atoms): 28 s on one H100."]}